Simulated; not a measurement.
{"formula": "Sc2O2S", "space_group": "P6_3/mmc", "property": "surface energy and band edges", "of": {"face": "(0 0 0 1)", "termination": "O, with Sc at 0.52 Å beneath it as cut"}, "method": {"name": "r²SCAN on a slab, with HSE06 for the band edges that are marked so", "program": "dft", "known_error": "In our tests on ten faces, ionisation energies were on average 0.4 eV off in HSE06 and 0.8 in r²SCAN, and up to 1.1 and 1.7 too low (MgO), and seven faces' affinities 0.3 and 0.4 eV off on average, and up to 0.9 and 1.2; the surface energy is untested."}, "notes": ["The cut breaks 18.6 Sc–O (2.15 Å) bonds per nm², for the two new faces together.", "The slab is bare and stoichiometric. A learned potential (PET-OMat) chose its cut and starting positions, from which r²SCAN relaxed it, with its middle held. A reconstruction may have been missed.", "The remaining notes are on the crystal's structure and ground state.", "The gap in r²SCAN is typically 20 to 30% too narrow, by our tests."], "structure": {"cell": {"a": 3.528, "c": 12.543}, "sites": [["Sc", "4f", "1/3", "2/3", 0.1065], ["O", "4f", "1/3", "2/3", 0.5652], ["S", "2b", 0, 0, 0.25]], "relaxed_in": "r²SCAN", "starting_structure": "a measured one from the Crystallography Open Database", "slab": {"atoms": 20, "thickness_A": 25.1, "surface_cell": {"a": 3.53, "b": 3.53, "gamma": 120.0}}}, "values": {"surface_energy_J_per_m2": 0.98, "ionisation_energy_eV": 5.52, "electron_affinity_eV": 3.17, "ionisation_energy_hse06_eV": 5.9, "electron_affinity_hse06_eV": 2.72, "gap_at_face_eV": 2.36, "tensile_surface_stress_averaged_over_directions_N_per_m": 5.4, "outer_atoms_move_out_from_slab_middle_A": {"O": 0.04}}, "ground_state": {"method": "r²SCAN", "program": "dft", "energy_above_hull_meV_per_atom": 0, "magnetic_order": "none"}, "run_times": {"this_property": ["The learned potential PET-OMat, first guess at the structure, which DFT may not use (10 atoms): 9 s on 4 vCPUs (AMD EPYC).", "The learned potential PET-OMat, screening and relaxations of candidate slabs, 3 runs (at most 128 atoms): from 19 s (1 face) to 4.1 min (14 faces) on 16 vCPUs (AMD EPYC), summing to 5.7 min.", "r²SCAN relaxation in a fixed cell, 2 runs (25 k-points, cell with vacuum): 8 s (10 atoms, 3 steps) and 12 s (20 atoms, 2 steps) on 4 vCPUs (AMD EPYC).", "r²SCAN relaxation in a fixed cell, 4 runs (cell with vacuum): from 18 s (40 atoms, 10 k-points, 5 steps) to 37 s (60 atoms, 14 k-points, 7 steps) on 16 vCPUs (AMD EPYC), summing to 1.8 min.", "r²SCAN single point, 8 runs: from 5 s (10 atoms, 72 k-points) to 42 s (40 atoms, 12 k-points, cell with vacuum) on 4 vCPUs (AMD EPYC), summing to 2.0 min.", "r²SCAN single point, 4 runs (cell with vacuum): from 13 s (40 atoms, 10 k-points) to 30 s (60 atoms, 24 k-points) on 16 vCPUs (AMD EPYC), summing to 79 s.", "r²SCAN single point with band energies, 3 runs: from 5 s (10 atoms, 98 k-points, bands at 1 k-point) to 18 s (20 atoms, 36 k-points, bands at 19 k-points, cell with vacuum) on 4 vCPUs (AMD EPYC), summing to 28 s.", "r²SCAN single point with band energies, 2 runs (60 atoms, bands at 23 k-points, cell with vacuum): 47 s (12 k-points) and 50 s (24 k-points) on 16 vCPUs (AMD EPYC).", "HSE06 single point with band energies (10 atoms, 98 k-points, bands at 1 k-point): 16 s on 16 vCPUs (AMD EPYC).", "HSE06 single point, 3 runs (cell with vacuum): from 17 s (10 atoms, 16 k-points) to 33 min (40 atoms, 10 k-points) on 16 vCPUs (AMD EPYC), summing to 39 min.", "Together these used 13 vCPU-hours.", "These runs were for 3 cuts of its faces together."]}}